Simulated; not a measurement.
{"formula": "NbIn", "space_group": "I4/mmm", "property": "plasma frequency and Fermi velocity", "method": {"name": "r²SCAN", "program": "The DFT code and BoltzTraP2 26.3.1", "known_error": "In our tests on 28 metals, its plasma frequencies missed the measured ones by 13% in the median and were mostly too high, most of all in the magnets Fe and FeSn, at 1.7 and 2.6 times the measured."}, "notes": ["BoltzTraP2 interpolated the bands from 2112 irreducible k-points. The sums over the Fermi surface are at 300 K, without spin–orbit coupling. The plasma frequency is Drude's, unscreened. All electrons are taken to have one mean free path λ, which isn't calculated. Correlations that make electrons heavier are left out."], "structure": {"cell": {"a": 9.988, "c": 3.418}, "sites": [["Nb", "8i", 0.3428, 0, 0], ["In", "8h", 0.3414, 0.3414, 0]], "relaxed_in": "r²SCAN", "starting_structure": "a calculated one from the Alexandria database"}, "values": {"plasma_frequency_eV": 3.45, "rms_fermi_velocity_1e5_m_per_s": 3.47, "resistivity_times_mean_free_path_1e-16_ohm_m2": 17.5, "lowest_plasma_frequency_eV": 2.77, "highest_plasma_frequency_eV": 4.53, "resistivity_times_mean_free_path_along_best_axis_1e-16_ohm_m2": 10.3, "resistivity_times_mean_free_path_along_worst_axis_1e-16_ohm_m2": 26.9}, "ground_state": {"method": "r²SCAN", "program": "dft", "energy_above_hull_meV_per_atom": 61, "magnetic_order": "none"}, "notes_on_the_results": {"notes": ["The plasma frequency is 2.77 eV in the ab plane and 4.53 along c, with a root mean square of 3.45. On their own k-mesh, these sums have 0.81 states per eV and atom at the Fermi level.", "The resistivity times λ is 26.9 × 10⁻¹⁶ Ω m² in the ab plane and 10.3 along c, with a harmonic mean of 17.5."]}, "run_times": {"this_property": ["r²SCAN single point with band energies (8 atoms, 375 k-points, bands at 78 k-points): 21 s on 4 vCPUs (AMD EPYC).", "r²SCAN single point with band energies, 8 runs (8 atoms, 375 k-points): from 8 s (bands at 320 k-points) to 32 s (bands at 2,112 k-points) on 16 vCPUs (AMD EPYC), summing to 1.8 min.", "BoltzTraP2, band interpolation and Boltzmann transport, 5 runs (8 atoms, 5 bands): from 5 s (78 irreducible k-points) to 45 s (2,112 irreducible k-points) on 4 vCPUs (AMD EPYC), summing to 68 s.", "Together these used 35 vCPU-minutes."]}}